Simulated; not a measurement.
{"material": "amorphous Ga₂O₃", "defect": "P in place of Ga", "method": "These results are calculated by density functional theory, in the hybrid HSE06 unless a key names another functional. The film is modelled by 6 periodic cells, with no surface, which were chosen from 8 for a low energy and a wide gap. First the learned potential PET-MAD-S 1.6 quenched them from the melt at about 50 K/ps, with springs to keep hot anions from pairing. r²SCAN then aged each by keeping whichever of over 100 local disturbances lowered it, and r²SCAN+rVV10 relaxed it to zero stress. Plain r²SCAN then relaxed its atoms once more. Each site is a random Ga atom of a cell. The film only relaxes about the defect, and isn't melted or annealed with it, so an impurity that was there during growth may be bonded otherwise. Our plane-wave PAW DFT code relaxed each charge at fixed volume and spin, first in r²SCAN (500 eV) from distorted starts and from the neighbouring charges' structures, and then in HSE06 (450 eV) from the best of those, at the k-point (¼, ¼, ¼), with Γ too for the band edges. Spin–orbit coupling and zero-point motion are left out. Charged cells have Kumagai and Oba's correction, and vertical levels that of Gake et al., both in our own code, with the film's dielectric constants from perturbation theory in r²SCAN, at Γ in one to three of its cells.", "known_error": "In our tests, mostly on vacancies, H and main-group guests in oxides and nitrides, a site's thermodynamic level in HSE06 moved by 0.05 eV in VASP at the same structures (root mean square), by 0.2 in a cell four times as large, and by 0.2 with 60% more starts, which moved a mean of six sites by 0.1. Most hardly moved, and a few by 1 eV or more. Those starts moved HSE06's vertical levels by 0.4 eV, and formation energies in both HSE06 and r²SCAN by 0.2, apart from two sites in Si₃N₄. Where we compared them, HSE06's gaps of such cells lay from about 1.5 eV under measured ones (SiO₂ and AlN) to about 1 over (Nb₂O₅), so whether a level near an edge is in a real film's gap isn't settled.", "check_against_measurements": "In HSE06, eleven vertical levels in amorphous oxides were 0.9 eV from measured absorption, photoemission and detrapping energies (root mean square), which misses our bar of 0.6, though an absorption also has the attraction that these leave out. The error in a change was 1.2 eV, against 2.1 for predicting none. HSE06's thermodynamic levels in two silicate glasses failed against redox potentials in melts: under 80% of pairs were in order, and changes were worse than predicting none. A melt compensates each charge and these cells don't, and the errors follow the defect's charge, by about 1 eV for each unit.", "definitions": "A level is the Fermi level at which two relaxed charges are equal in energy, whatever barrier lies between them. A vertical level keeps the atoms of its first charge, and has no attraction between electron and hole. Each method's edges are its own highest filled and lowest empty levels of the same cell with nothing added. They can be tail states, and they and the film's own traps can lie on the miscoordinated atoms that a fast quench leaves. U is the level at which a charge gains an electron less that at which it loses one. It is given only at sites where every carrier is on or beside the defect, and the spin on the P changes in both steps with no bond between anions made or broken, so its mean needn't be the difference of the mean levels. A carrier counts as spread if under about half of it lies in a sphere of 15 atoms' volume. So small a cell can't hold a shallow, hydrogen-like state. A state with no unpaired electron is spin-restricted. Each method has its own state of each charge, which is the lowest that it found, except that one with a spread carrier has to be 0.7 eV lower to count, and one with a carrier trapped elsewhere 0.5 eV. Charges that weren't tried can be lower, as the film itself can trap further carriers. A bond is any contact within 0.45 Å of the covalent radii's sum that no third atom bridges at over 80°. Formation energies have the Fermi level at the method's own valence edge, and exchange atoms with black P and α-Ga. They leave out what the glass itself gained, where undoing the defect shows a gain. If the P held all the change, its formal valence would be the charge plus 3. An atom's spin or share is that in its Voronoi cell.", "charges_tried": ["+2", "+1", "0", "−1"], "site": "1 of 6", "place_angstrom": [2.01, 1.66, 2.13], "bonds_of_the_Ga_that_was_there_in_r2scan": "O at 1.81, O at 1.83, O at 1.84, O at 1.96 Å", "the_host_cells_atoms_by_number_of_bonds_in_r2scan": {"Ga": {"4": 16, "5": 20, "6": 6}, "O": {"2": 1, "3": 50, "4": 12}}, "structure_before_relaxing_made_from_the_r2scan_host": {"lattice_angstrom": [[11.111, 0.098, 0.059], [0.102, 10.433, 0.263], [0.052, 0.265, 10.515]], "positions_angstrom": {"Ga1": [1.2, 8.9, 10.68], "Ga2": [6.72, 6.31, 1.29], "Ga3": [4.69, 10.46, 4.02], "Ga4": [2.4, 1.36, 5.32], "Ga5": [0.75, 6.71, 3.29], "Ga6": [3.93, 7.1, 3.35], "Ga7": [7.64, 6.76, 4.57], "Ga8": [7.87, 10.58, 6.47], "Ga9": [4.87, 10.24, 7.3], "Ga10": [8.64, 5.41, 9.49], "Ga11": [9.61, 8.95, 4.11], "Ga12": [8.02, 1.93, 9.23], "Ga13": [0.39, 2.63, 6.72], "Ga14": [7.77, 4.08, 3.4], "Ga15": [0.97, 6.97, 7.98], "Ga16": [3.79, 9.96, 0.9], "Ga17": [10.51, 0.43, 1.22], "Ga18": [8.23, 3.24, 6.55], "Ga19": [3.12, 8.26, 6.11], "Ga20": [4.16, 3.68, 3.56], "Ga21": [2.59, 4.76, 1.36], "Ga22": [6.22, 7.37, 7.66], "Ga23": [4.3, 7.14, -0.04], "Ga24": [2.93, 4.66, 9.01], "Ga25": [0.08, 9.61, 6.34], "Ga26": [8.02, 1.29, 3.11], "Ga27": [6.53, 9.09, 2.54], "Ga28": [5.93, 2.19, 5.08], "Ga29": [11.17, 5.56, 0.23], "Ga30": [10.14, 5.52, 5.84], "Ga31": [9.03, 7.78, 7.33], "Ga32": [10.0, 10.26, 9.36], "Ga33": [2.04, 0.91, 8.44], "Ga34": [4.84, 1.81, 9.4], "Ga35": [6.63, 9.51, 9.96], "Ga36": [2.34, 5.07, 5.67], "Ga37": [6.11, 4.3, 9.17], "Ga38": [0.19, 2.93, 9.98], "Ga39": [1.76, 9.59, 3.54], "Ga40": [5.45, 4.99, 6.27], "Ga41": [9.3, 7.79, 1.32], "O42": [0.67, 5.65, 4.84], "O43": [8.42, 4.74, 5.06], "O44": [9.87, 1.63, 9.94], "O45": [1.35, 1.06, 3.73], "O46": [4.57, 8.45, 7.22], "O47": [9.44, 6.3, 0.33], "O48": [6.98, 5.29, 10.53], "O49": [6.32, 3.35, 6.48], "O50": [10.19, 9.11, 7.94], "O51": [9.38, 10.47, 2.79], "O52": [3.31, 0.21, 2.27], "O53": [7.96, 6.62, 8.27], "O54": [5.05, 6.97, 1.65], "O55": [0.92, 10.22, 9.39], "O56": [5.86, 0.36, 5.68], "O57": [6.41, 2.52, 10.02], "O58": [6.35, 0.44, 2.95], "O59": [6.27, 6.57, 5.77], "O60": [1.62, 4.32, 10.32], "O61": [8.36, 1.51, 7.41], "O62": [7.78, 8.47, 3.81], "O63": [10.22, 7.58, 2.89], "O64": [8.16, 10.44, 9.82], "O65": [10.25, 4.5, 9.85], "O66": [0.38, 8.89, 4.62], "O67": [3.64, 5.74, 10.38], "O68": [8.52, 2.85, 2.34], "O69": [0.92, 5.52, 1.83], "O70": [4.03, 4.3, 5.38], "O71": [4.33, 3.49, 8.84], "O72": [3.28, 6.74, 5.17], "O73": [3.1, 8.75, 10.64], "O74": [2.18, 5.53, 7.55], "O75": [7.44, 8.9, 7.27], "O76": [5.54, 0.32, 8.58], "O77": [3.28, 0.93, 7.07], "O78": [2.23, 7.81, 2.95], "O79": [1.09, 9.78, 1.73], "O80": [7.93, 3.86, 8.5], "O81": [5.6, 9.77, 0.94], "O82": [10.49, 6.39, 7.51], "O83": [9.42, 10.05, 5.62], "O84": [0.97, 7.19, 9.83], "O85": [3.13, 3.08, 2.04], "O86": [3.21, 1.14, 9.99], "O87": [0.48, 1.89, 1.13], "O88": [9.24, 7.21, 5.5], "O89": [3.11, 9.82, 5.07], "O90": [5.81, 7.92, 9.49], "O91": [5.99, 3.47, 3.66], "O92": [4.11, 1.82, 4.41], "O93": [7.49, 8.07, 1.14], "O94": [7.46, 5.83, 2.9], "O95": [3.5, 5.32, 2.93], "O96": [1.15, 2.55, 8.43], "O97": [0.75, 0.82, 6.42], "O98": [10.28, 9.09, 0.47], "O99": [5.37, 5.64, 8.01], "O100": [1.76, 3.19, 5.65], "O101": [7.83, 1.84, 4.92], "O102": [1.56, 8.43, 7.06], "O103": [5.03, 8.63, 3.61], "O104": [10.06, 3.75, 6.6], "P105": [2.01, 1.66, 2.13]}}, "gap_in_hse06_ev": 3.86, "gap_in_r2scan_ev": 2.68, "levels": [{"charges": "+2/+1", "above_valence_edge_in_hse06_ev": 4.17, "below_conduction_edge_in_hse06_ev": -0.31, "above_valence_edge_in_r2scan_ev": 3.1, "notes_on_hse06": ["Here it lies above the conduction edge, so charge +1 is at best metastable."]}, {"charges": "+1/0", "above_valence_edge_in_hse06_ev": 2.34, "below_conduction_edge_in_hse06_ev": 1.53, "above_valence_edge_in_r2scan_ev": 1.55}, {"charges": "0/−1", "above_valence_edge_in_hse06_ev": 5.12, "below_conduction_edge_in_hse06_ev": -1.26, "above_valence_edge_in_r2scan_ev": 4.1, "notes_on_hse06": ["Here it lies above the conduction edge, so charge −1 is at best metastable."]}, {"charges": "+2/0", "above_valence_edge_in_hse06_ev": 3.25, "below_conduction_edge_in_hse06_ev": 0.61, "above_valence_edge_in_r2scan_ev": 2.32}], "vertical_levels": [{"from_charge": "+1", "to_charge": "+2", "above_valence_edge_in_hse06_ev": -0.21, "below_conduction_edge_in_hse06_ev": 4.08, "notes_on_hse06": ["Here it lies within the valence band."]}, {"from_charge": "+1", "to_charge": "0", "above_valence_edge_in_hse06_ev": 3.97, "below_conduction_edge_in_hse06_ev": -0.11, "notes_on_hse06": ["Here it lies within the conduction band."]}, {"from_charge": "0", "to_charge": "+1", "above_valence_edge_in_hse06_ev": 0.68, "below_conduction_edge_in_hse06_ev": 3.18}, {"from_charge": "−1", "to_charge": "0", "above_valence_edge_in_hse06_ev": 1.82, "below_conduction_edge_in_hse06_ev": 2.05}], "u_by_charge_in_hse06_ev": {"+1": -1.83, "0": 2.79}, "states_in_hse06": [{"charge": "+2", "unpaired_electrons": 0, "lowest_of_the_charges_tried_at_fermi_levels": "below 3.25 eV", "formation_energy_in_r2scan_ev": -3.76, "correction_included_in_hse06_ev": 0.45, "bonds_of_the_added_P": "O at 1.52, O at 1.54, O at 1.55, O at 1.57 Å", "unpaired_electrons_tried_in_either_method": [0], "starts": {"HSE06": 1, "r²SCAN": 8}, "largest_force_ev_per_angstrom": 0.026, "relaxed_positions_of_atoms_that_moved_over_0.15_angstrom": {"Ga3": [4.86, 10.42, 4.24], "Ga39": [1.73, 9.41, 3.48], "O44": [10.0, 1.61, 10.14], "O45": [1.4, 1.33, 3.55], "O52": [3.08, 0.51, 2.04], "O78": [2.19, 7.67, 2.89], "O85": [2.84, 2.96, 2.16], "O86": [3.27, 1.14, 9.83], "O87": [0.86, 1.77, 1.18], "O89": [3.02, 9.85, 4.91], "O95": [3.53, 5.2, 2.85], "O97": [0.76, 0.85, 6.26], "O103": [4.91, 8.71, 3.5]}}, {"charge": "+1", "unpaired_electrons": 1, "carriers": "on or beside the defect", "formation_energy_in_r2scan_ev": -0.66, "correction_included_in_hse06_ev": 0.11, "bonds_of_the_added_P": "O at 1.52, O at 1.55, O at 1.56 Å", "atoms_with_most_spin": [{"atom": "P105", "spin": 0.59}, {"atom": "O85", "spin": 0.12, "from_the_added_atom_angstrom": 1.6, "bonds": "P at 1.55, Ga at 2.01, Ga at 2.27 Å"}, {"atom": "O45", "spin": 0.1, "from_the_added_atom_angstrom": 1.5, "bonds": "P at 1.52, Ga at 2.19, Ga at 2.19 Å"}], "unpaired_electrons_tried_in_either_method": [1], "starts": {"HSE06": 1, "r²SCAN": 11}, "largest_force_ev_per_angstrom": 0.044, "relaxed_positions_of_atoms_that_moved_over_0.15_angstrom": {"Ga20": [4.15, 3.67, 3.72], "Ga39": [1.85, 9.61, 3.34], "O45": [1.26, 1.24, 3.59], "O52": [3.31, 0.02, 2.4], "O66": [0.45, 9.02, 4.48], "O85": [2.54, 3.0, 2.26], "O87": [0.36, 2.03, 1.35], "O95": [3.58, 5.19, 2.85], "P105": [1.15, 2.42, 2.64]}}, {"charge": "0", "unpaired_electrons": 0, "carriers": "on or beside the defect", "lowest_of_the_charges_tried_at_fermi_levels": "above 3.25 eV", "formation_energy_in_r2scan_ev": 0.89, "bonds_of_the_added_P": "O at 1.59, O at 1.67, O at 1.68 Å", "unpaired_electrons_tried_in_either_method": [0, 2], "starts": {"HSE06": 1, "r²SCAN": 29}, "largest_force_ev_per_angstrom": 0.006, "relaxed_positions_of_atoms_that_moved_over_0.15_angstrom": {"Ga39": [1.85, 9.69, 3.37], "O45": [1.33, 1.23, 3.6], "O52": [3.36, 0.0, 2.39], "O66": [0.43, 9.05, 4.49], "O85": [2.56, 3.05, 2.34], "O87": [0.43, 1.98, 1.34], "O95": [3.61, 5.24, 2.86], "O103": [5.1, 8.54, 3.73], "P105": [1.02, 2.57, 2.79]}}, {"charge": "−1", "unpaired_electrons": 1, "carriers": "on or beside the defect", "formation_energy_in_r2scan_ev": 4.99, "correction_included_in_hse06_ev": 0.16, "bonds_of_the_added_P": "O at 1.47, O at 1.57, O at 1.59, Ga at 2.40 Å", "shortest_new_or_shortened_unbridged_contacts_between_the_films_cations": ["Ga17–Ga38 at 2.63 Å"], "atoms_with_most_spin": [{"atom": "Ga17", "spin": 0.2, "from_the_added_atom_angstrom": 2.4, "bonds": "O at 1.87, O at 1.91, P at 2.40, Ga at 2.63 Å"}, {"atom": "Ga38", "spin": 0.2, "from_the_added_atom_angstrom": 3.7, "bonds": "O at 1.83, O at 1.90, O at 1.91, O at 2.12, Ga at 2.63 Å"}, {"atom": "P105", "spin": 0.19}, {"atom": "O44", "spin": 0.11, "from_the_added_atom_angstrom": 4.9, "bonds": "Ga at 1.90, Ga at 1.91, Ga at 1.91 Å"}], "other_minima": [{"uncorrected_energy_over_this_in_hse06_ev": -0.53, "unpaired_electrons": 1, "carriers": "some spread over the cell"}], "unpaired_electrons_tried_in_either_method": [1], "starts": {"HSE06": 2, "r²SCAN": 25}, "largest_force_ev_per_angstrom": 0.031, "relaxed_positions_of_atoms_that_moved_over_0.15_angstrom": {"Ga4": [2.53, 1.38, 5.47], "Ga7": [7.61, 7.01, 4.54], "Ga8": [7.89, 10.56, 6.31], "Ga11": [9.75, 9.21, 3.94], "Ga12": [7.96, 1.85, 9.08], "Ga17": [10.96, 1.01, 1.51], "Ga20": [4.09, 3.65, 3.71], "Ga21": [2.45, 4.75, 1.44], "Ga24": [2.81, 4.56, 9.09], "Ga26": [7.99, 1.34, 2.93], "Ga38": [0.03, 2.84, 9.94], "Ga39": [1.93, 9.66, 3.44], "O43": [8.45, 4.57, 5.1], "O44": [9.83, 1.71, 9.37], "O45": [1.43, 1.2, 3.86], "O47": [9.37, 6.17, 0.49], "O51": [9.57, 10.71, 2.72], "O52": [3.4, 0.01, 2.44], "O53": [7.99, 6.76, 8.39], "O60": [1.55, 4.21, 10.47], "O61": [8.14, 1.52, 7.25], "O62": [7.89, 8.65, 3.74], "O66": [0.5, 9.07, 4.53], "O68": [8.34, 2.95, 2.22], "O85": [2.37, 3.06, 2.5], "O87": [0.0, 3.33, 3.52], "O95": [3.58, 5.21, 2.86], "O98": [10.33, 8.91, 0.37], "O100": [1.84, 3.2, 5.78], "O101": [7.8, 1.71, 4.76], "O103": [5.17, 8.51, 3.7], "P105": [0.99, 2.4, 2.95]}}]}